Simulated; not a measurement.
{"formula": "CsHg4I", "space_group": "F-43m", "property": "refractive index and optical absorption", "method": {"name": "r²SCAN with spin–orbit coupling, by independent particles, with the shift that would give HSE06's gap without the coupling, and without excitons, local fields or phonons", "program": "dft", "known_error": "In our tests it missed 15 measured gaps of compounds of Tl, Pb or Bi by 0.4 eV on average, mostly too low, and eight refractive indices were 4% too high."}, "notes": ["Each transition is smeared by 0.1 eV, which limits how well an onset is placed.", "The remaining notes are on the crystal's structure and ground state.", "With spin–orbit coupling a gap in r²SCAN is usually too narrow, so it needn't be nearer the real one than the gap without."], "caution": "Some of these results are doubtful; see the notes after them.", "structure": {"cell": {"a": 9.52}, "sites": [["Cs", "4a", 0, 0, 0], ["Hg", "16e", 0.6233, 0.6233, 0.6233], ["I", "4c", 0.25, 0.25, 0.25]], "relaxed_in": "r²SCAN", "starting_structure": "a calculated one from the Alexandria database"}, "values": {"refractive_index_at_long_wavelengths": 3.08, "electronic_permittivity": 9.49, "refractive_index_at_589_nm": 4.14, "abbe_number": null, "onset_of_direct_absorption_at_1_per_μm_eV": 1.03, "onset_above_band_gap_eV": 0.43, "onset_of_direct_absorption_at_10_per_μm_eV": 1.91, "direct_absorption_at_589_nm_per_μm": 21, "efficiency_of_an_ideal_solar_cell_0.5_μm_thick_by_direct_absorption_percent": 13.9}, "ground_state": {"method": "r²SCAN", "program": "dft", "energy_above_hull_meV_per_atom": 89, "magnetic_order": "none"}, "notes_on_the_results": {"notes": ["Every transition is moved down by 0.06 eV, which without the coupling would make the least direct gap 1.13 eV, as in HSE06. The coupling narrows r²SCAN's least direct gap by 0.22 eV, to 0.97 eV, which the shift makes 0.91 eV. It narrows r²SCAN's band gap by 0.29 eV, and the same change turns the 0.89 eV in HSE06 into 0.60 eV.", "Up to 8 eV, the mean ε₂, smoothed by 0.1 eV, has a peak of 13 at 2.6 eV.", "Light of 589 nm lies above the direct gap, so the index there is the real part of a complex one, which we haven't tested and which can change fast with the wavelength. The index doesn't rise from 656 nm to 486, where it is 3.89 and 3.58, so it has no Abbe number.", "Sunlight (AM1.5G) offers 62.2 mA/cm² above the band gap of 0.60 eV, of which a film 500 nm thick on a mirror, with no reflection at its front, absorbs 46.8 by direct transitions. With only the radiative loss of a perfect absorber with that gap, a film's efficiency would be 13.9%.", "Without the coupling, by the same functional and shift, absorption would reach 1 per μm at 1.19 eV, which is 0.30 eV above its band gap of 0.89 eV; at 589 nm the absorption would be 9.8 per μm and the index 3.88; a film's efficiency would be 21.8%.", "The onsets share the error of HSE06's gap. In our tests on 27 semiconductors to which it gave under 1 eV, HSE06 missed the measured gap by 0.2 eV on average.", "The remaining notes are on the crystal's structure and ground state.", "Without spin–orbit coupling, a narrow gap in r²SCAN of a compound of Sb, Te, Hg or Tl can be too wide as well as too narrow."]}, "run_times": {"this_property": ["r²SCAN single point (6 atoms, 6×6×6 k-mesh): 15 s on 4 vCPUs (Intel Xeon).", "HSE06 single point (6 atoms, 4×4×4 k-mesh): 6 s on 16 vCPUs (AMD EPYC).", "r²SCAN+SOC single point with band energies (6 atoms, 4×4×4 k-mesh, with a search for the band edges over many further k-points): 6 s on 16 vCPUs (AMD EPYC).", "r²SCAN+SOC single point with independent-particle optics (6 atoms, 5×5×5 k-mesh, 25×25×25 k-mesh for the optics, 182 bands): 5.2 min on 16 vCPUs (Intel Xeon).", "r²SCAN single point with independent-particle optics (6 atoms, 5×5×5 k-mesh, 25×25×25 k-mesh for the optics, 91 bands): 71 s on 16 vCPUs (Intel Xeon).", "r²SCAN single point with independent-particle optics (6 atoms, 6×6×6 k-mesh, 91 bands, k·p interpolation between the k-points): 53 s on 4 vCPUs (Intel Xeon).", "Together these used 1.8 vCPU-hours."]}}